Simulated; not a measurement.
{"material": "Au(111) on HfO₂(111) (baddeleyite structure)", "family": "metal films on oxides and halides", "design": {"metal": "Au(111)", "substrate": "HfO2(111)"}, "interface": "Au(111) on HfO₂(111) (baddeleyite structure)", "metal_structure": "fcc", "model": "A clean film on a clean face, at 0 K. It is strained to a common cell with at least six of its atoms to a layer, and never to a smaller one or a multiple of that, even where the two lattices match, so it usually meets the face at many different sites. The work of adhesion is the work to part them, or twice the metal's surface energy if that is less. The contact angle follows from it by the Young–Dupré equation.", "method": "r²SCAN+rVV10 with PAW at 450 eV, in the DFT code. The learned potential PET-MAD searched for the face's reconstruction and the film's placing, and DFT relaxed the lowest that it found, with the ceramic's lower half held and the film's outer layers rigid. There is no dipole correction. Each material's crystal and surface energy, and an insulator's band edges, were calculated once beforehand, and aren't among this design's timed runs.", "check_against_measurements": {"summary": "The work of adhesion was compared with published wetting, mostly read at second hand (Harding 1970, Ogino 1973, Li 1992, Gladkikh 2015, and others). Nearly all is of liquid drops, whose works were divided by 0.78, the median ratio of the liquids' measured tensions to the calculated surface energies. On 46 pairs, changes were 0.73 J/m² off, against 0.84 for predicting none, but changes of substrate alone were no better than predicting none, and Fe, Co and Ni on silica came out about 1 J/m² too low. So the least change is supported only for a change of metal. A single contact angle, fitted to all pairs, does better, at 0.60. Pairs that reacted in the laboratory were left out, though some are allowed here, such as Ti on MgO. The angle was not scored, and the height and the barrier are unchecked. Three pairs that were found later, on Y₂O₃ and BaTiO₃, were missed by 0.4 to 0.6 J/m², and leave those figures nearly as they are. Only 16 of the listed crystals were compared, so the rest are unchecked, as are films of Sb, Bi and compounds.", "properties": {"work of adhesion": {"bar": "missed, with an error in a change of 0.73 J/m² where at most 0.45 was allowed, and 73% of signs right where 80% were needed", "least_change_taken_as_resolved": "0.8 J/m²"}}, "failed": {"a work of adhesion's change between two substrates": "an error in a change of 0.68 J/m², against a bar of 0.45 and 0.60 for predicting no change"}}, "work_of_adhesion_J_per_m2": 0.69, "work_to_part_J_per_m2": 0.69, "work_to_part_before_sides_relax_J_per_m2": 0.78, "work_to_part_by_PET_MAD_J_per_m2": 0.2, "given_back_as_sides_relax_J_per_m2": {"film": 0.02, "ceramic": 0.07}, "contact_angle_degrees": 116, "metal_surface_energy_J_per_m2": 1.22, "ceramic_surface_energy_mean_of_both_faces_J_per_m2": 1.7, "first_layer_above_highest_ceramic_atom_angstrom": 2.11, "first_layer_to_nearest_ceramic_atom": {"Au–O": {"least_angstrom": 2.25, "mean_angstrom": 2.85, "film_atoms": 20, "film_atoms_near_the_least": 6, "near_means_within_angstrom": 0.35}, "Au–Hf": {"least_angstrom": 3.2, "mean_angstrom": 3.47, "film_atoms": 20, "film_atoms_near_the_least": 13, "near_means_within_angstrom": 0.35}}, "in_the_top_angstrom_of_a_cell_of_the_bare_face": "4 O and 1 Hf", "area_angstrom2": 146.1, "film_principal_strains": [0.0468, -0.0414], "angle_as_laid_between_film_shortest_in_plane_bond_and_face_shortest_repeat_degrees": 12.8, "k_mesh": [4, 2, 1], "electron_barrier_with_HSE06_edges_eV": 2.39, "ceramic_HSE06_gap_on_its_mesh_eV": 5.71, "barrier_range_over_the_middle_atoms_eV": 0.99, "barrier_definition": "The bulk's HSE06 conduction edge, lined up on the electrostatic potential at the slab's middle atoms, less the slab's r²SCAN+rVV10 Fermi level. The range is the span of those atoms' line-ups. That span is between single sites of a thin, relaxed slab, and isn't the mean's error. In 173 test designs the innermost atoms alone moved the mean by at most about 0.25 eV.", "bulk_HSE06_and_r2SCAN_edges_seconds_on_16_CPUs": 60, "crystals": ["HfO₂ is indexed in P21/c, with a = 5.092 Å, b = 5.184 Å, c = 5.259 Å, β = 99.3°, as DFT relaxed it."], "structure_relaxed_by_PET_MAD": {"cell_angstrom": [[-3.101, 6.702, 0.0], [-18.699, -6.702, 0.0], [0.0, 0.0, 28.407]], "elements": ["O", "O", "O", "O", "O", "O", "O", "O", "O", "O", "O", "O", "Hf", "Hf", "Hf", "Hf", "Hf", "Hf", "Hf", "Hf", "Hf", "Hf", "Hf", "Hf", "O", "O", "O", "O", "O", "O", "O", "O", "O", "O", "O", "O", "O", "O", "O", "O", "O", "O", "O", "O", "O", "O", "O", "O", "Hf", "Hf", "Hf", "Hf", "Hf", "Hf", "Hf", "Hf", "Hf", "Hf", "Hf", "Hf", "O", "O", "O", "O", "O", "O", "O", "O", "O", "O", "O", "O", "O", "O", "O", "O", "O", "O", "O", "O", "O", "O", "O", "O", "Hf", "Hf", "Hf", "Hf", "Hf", "Hf", "Hf", "Hf", "Hf", "Hf", "Hf", "Hf", "O", "O", "O", "O", "O", "O", "O", "O", "O", "O", "O", "O", "Au", "Au", "Au", "Au", "Au", "Au", "Au", "Au", "Au", "Au", "Au", "Au", "Au", "Au", "Au", "Au", "Au", "Au", "Au", "Au", "Au", "Au", "Au", "Au", "Au", "Au", "Au", "Au", "Au", "Au", "Au", "Au", "Au", "Au", "Au", "Au", "Au", "Au", "Au", "Au", "Au", "Au", "Au", "Au", "Au", "Au", "Au", "Au", "Au", "Au", "Au", "Au", "Au", "Au", "Au", "Au", "Au", "Au", "Au", "Au", "Au", "Au", "Au", "Au", "Au", "Au", "Au", "Au", "Au", "Au", "Au", "Au", "Au", "Au", "Au", "Au", "Au", "Au", "Au", "Au"], "positions_angstrom": [[-11.227, 3.54, 5.5], [-3.96, 3.54, 5.5], [-15.392, -3.162, 5.5], [-12.493, -3.838, 5.762], [-8.328, 2.864, 5.762], [-19.76, -3.838, 5.762], [-10.419, -1.296, 5.832], [-6.254, 5.406, 5.832], [-17.686, -1.296, 5.832], [-13.886, -0.48, 6.024], [-6.62, -0.48, 6.024], [-21.153, -0.48, 6.024], [-8.47, -1.462, 6.432], [-4.305, 5.24, 6.432], [-15.737, -1.462, 6.432], [-12.171, -1.871, 6.506], [-8.006, 4.831, 6.506], [-19.438, -1.871, 6.506], [-10.209, 2.302, 6.684], [-2.942, 2.302, 6.684], [-14.374, -4.4, 6.684], [-14.167, 1.568, 6.77], [-6.9, 1.568, 6.77], [-18.332, -5.134, 6.77], [-8.804, 0.674, 7.08], [-1.537, 0.674, 7.08], [-16.07, 0.674, 7.08], [-12.116, 1.566, 7.152], [-4.849, 1.566, 7.152], [-16.282, -5.136, 7.152], [-9.922, 4.088, 7.614], [-2.656, 4.088, 7.614], [-14.088, -2.614, 7.614], [-11.138, -3.276, 7.744], [-6.973, 3.426, 7.744], [-18.405, -3.276, 7.744], [-11.925, -0.916, 8.302], [-4.659, -0.916, 8.302], [-19.192, -0.916, 8.302], [-8.993, -1.581, 8.471], [-4.828, 5.121, 8.471], [-16.26, -1.581, 8.471], [-14.103, 0.906, 8.705], [-6.836, 0.906, 8.705], [-18.268, -5.796, 8.705], [-10.193, 1.838, 8.887], [-2.926, 1.838, 8.887], [-14.358, -4.863, 8.887], [-12.096, 0.87, 9.251], [-4.829, 0.87, 9.251], [-19.362, 0.87, 9.251], [-8.703, 0.379, 9.336], [-1.436, 0.379, 9.336], [-15.97, 0.379, 9.336], [-10.852, -2.291, 9.484], [-6.686, 4.411, 9.484], [-18.118, -2.291, 9.484], [-10.546, 3.916, 9.626], [-3.278, 3.917, 9.628], [-14.711, -2.785, 9.628], [-12.404, 2.944, 9.955], [-5.138, 2.949, 9.955], [-16.573, -3.753, 9.96], [-12.702, -2.836, 10.158], [-8.535, 3.868, 10.16], [-19.966, -2.83, 10.166], [-10.556, -0.351, 10.361], [-3.292, -0.346, 10.362], [-17.824, -0.35, 10.36], [-7.614, -0.985, 10.53], [-3.446, 5.718, 10.533], [-14.886, -0.989, 10.539], [-8.427, 1.354, 11.116], [-1.151, 1.36, 11.112], [-15.691, 1.35, 11.114], [-12.707, 0.717, 11.238], [-5.449, 0.722, 11.231], [-16.862, -5.976, 11.242], [-10.526, 3.251, 11.72], [-3.259, 3.246, 11.721], [-14.69, -3.46, 11.726], [-10.724, -2.608, 11.766], [-6.567, 4.103, 11.777], [-17.994, -2.594, 11.784], [-12.634, -3.508, 12.098], [-8.476, 3.2, 12.104], [-19.908, -3.504, 12.109], [-12.41, 2.511, 12.152], [-5.152, 2.518, 12.15], [-16.585, -4.175, 12.154], [-7.349, -0.052, 12.329], [-0.087, -0.049, 12.332], [-14.612, -0.052, 12.337], [-11.058, -0.493, 12.393], [-3.804, -0.476, 12.394], [-18.337, -0.476, 12.39], [-12.915, -1.434, 12.75], [-5.656, -1.425, 12.76], [-20.181, -1.423, 12.758], [-9.11, -0.647, 13.0], [-1.857, -0.617, 12.991], [-16.392, -0.613, 13.012], [-14.278, 1.904, 13.063], [-7.028, 1.908, 13.078], [-18.445, -4.796, 13.069], [-11.356, 1.235, 13.344], [-4.137, 1.245, 13.349], [-15.56, -5.456, 13.368], [-22.423, -1.715, 15.693], [-23.524, 2.986, 15.634], [-21.527, 0.965, 15.755], [-25.402, -2.36, 15.685], [-26.471, 2.344, 15.72], [-24.447, 0.296, 15.771], [-28.333, -3.06, 15.652], [-26.325, -5.04, 15.722], [-27.437, -0.384, 15.767], [-31.33, -3.671, 15.717], [-29.318, -5.709, 15.725], [-30.352, -1.038, 15.698], [-34.284, -4.36, 15.706], [-32.298, -6.399, 15.767], [-33.349, -1.694, 15.698], [-37.231, -5.048, 15.705], [-35.194, -7.092, 15.72], [-36.277, -2.378, 15.664], [-38.188, -7.77, 15.732], [-39.261, -3.047, 15.695], [-22.814, -0.117, 18.151], [-20.8, -2.124, 18.148], [-21.886, 2.58, 18.144], [-25.779, -0.783, 18.149], [-23.758, -2.801, 18.125], [-24.828, 1.904, 18.14], [-28.762, -1.448, 18.14], [-26.731, -3.453, 18.138], [-27.806, 1.234, 18.137], [-31.706, -2.109, 18.142], [-29.685, -4.12, 18.132], [-30.778, 0.572, 18.091], [-34.665, -2.786, 18.149], [-32.642, -4.791, 18.149], [-33.72, -0.102, 18.133], [-37.614, -3.476, 18.104], [-35.603, -5.476, 18.103], [-33.589, -7.49, 18.151], [-38.556, -6.139, 18.118], [-36.535, -8.154, 18.134], [-23.198, 1.477, 20.539], [-21.177, -0.534, 20.539], [-19.157, -2.544, 20.539], [-26.157, 0.806, 20.539], [-24.137, -1.204, 20.539], [-22.117, -3.215, 20.539], [-29.117, 0.136, 20.539], [-27.097, -1.874, 20.539], [-25.076, -3.885, 20.539], [-32.077, -0.534, 20.539], [-30.057, -2.544, 20.539], [-28.036, -4.555, 20.539], [-35.037, -1.204, 20.539], [-33.017, -3.215, 20.539], [-30.996, -5.225, 20.539], [-37.997, -1.874, 20.539], [-35.976, -3.885, 20.539], [-33.956, -5.896, 20.539], [-38.936, -4.555, 20.539], [-36.916, -6.566, 20.539], [-22.477, -1.651, 22.907], [-23.558, 3.04, 22.907], [-21.538, 1.03, 22.907], [-25.437, -2.321, 22.907], [-26.518, 2.37, 22.907], [-24.497, 0.36, 22.907], [-28.397, -2.991, 22.907], [-26.376, -5.002, 22.907], [-27.457, -0.31, 22.907], [-31.357, -3.662, 22.907], [-29.336, -5.672, 22.907], [-30.417, -0.981, 22.907], [-34.316, -4.332, 22.907], [-32.296, -6.342, 22.907], [-33.377, -1.651, 22.907], [-37.276, -5.002, 22.907], [-35.256, -7.012, 22.907], [-36.337, -2.321, 22.907], [-38.216, -7.683, 22.907], [-39.297, -2.991, 22.907]]}, "structure_relaxed_by_DFT": {"cell_angstrom": [[-3.101, 6.702, 0.0], [-18.699, -6.702, 0.0], [0.0, 0.0, 28.407]], "elements": ["O", "O", "O", "O", "O", "O", "O", "O", "O", "O", "O", "O", "Hf", "Hf", "Hf", "Hf", "Hf", "Hf", "Hf", "Hf", "Hf", "Hf", "Hf", "Hf", "O", "O", "O", "O", "O", "O", "O", "O", "O", "O", "O", "O", "O", "O", "O", "O", "O", "O", "O", "O", "O", "O", "O", "O", "Hf", "Hf", "Hf", "Hf", "Hf", "Hf", "Hf", "Hf", "Hf", "Hf", "Hf", "Hf", "O", "O", "O", "O", "O", "O", "O", "O", "O", "O", "O", "O", "O", "O", "O", "O", "O", "O", "O", "O", "O", "O", "O", "O", "Hf", "Hf", "Hf", "Hf", "Hf", "Hf", "Hf", "Hf", "Hf", "Hf", "Hf", "Hf", "O", "O", "O", "O", "O", "O", "O", "O", "O", "O", "O", "O", "Au", "Au", "Au", "Au", "Au", "Au", "Au", "Au", "Au", "Au", "Au", "Au", "Au", "Au", "Au", "Au", "Au", "Au", "Au", "Au", "Au", "Au", "Au", "Au", "Au", "Au", "Au", "Au", "Au", "Au", "Au", "Au", "Au", "Au", "Au", "Au", "Au", "Au", "Au", "Au", "Au", "Au", "Au", "Au", "Au", "Au", "Au", "Au", "Au", "Au", "Au", "Au", "Au", "Au", "Au", "Au", "Au", "Au", "Au", "Au", "Au", "Au", "Au", "Au", "Au", "Au", "Au", "Au", "Au", "Au", "Au", "Au", "Au", "Au", "Au", "Au", "Au", "Au", "Au", "Au"], "positions_angstrom": [[-11.227, 3.54, 5.5], [-3.96, 3.54, 5.5], [-15.392, -3.162, 5.5], [-12.493, -3.838, 5.762], [-8.328, 2.864, 5.762], [-19.76, -3.838, 5.762], [-10.419, -1.296, 5.832], [-6.254, 5.406, 5.832], [-17.686, -1.296, 5.832], [-13.886, -0.48, 6.024], [-6.62, -0.48, 6.024], [-21.153, -0.48, 6.024], [-8.47, -1.462, 6.432], [-4.305, 5.24, 6.432], [-15.737, -1.462, 6.432], [-12.171, -1.871, 6.506], [-8.006, 4.831, 6.506], [-19.438, -1.871, 6.506], [-10.209, 2.302, 6.684], [-2.942, 2.302, 6.684], [-14.374, -4.4, 6.684], [-14.167, 1.568, 6.77], [-6.9, 1.568, 6.77], [-18.332, -5.134, 6.77], [-8.804, 0.674, 7.08], [-1.537, 0.674, 7.08], [-16.07, 0.674, 7.08], [-12.116, 1.566, 7.152], [-4.849, 1.566, 7.152], [-16.282, -5.136, 7.152], [-9.922, 4.088, 7.614], [-2.656, 4.088, 7.614], [-14.088, -2.614, 7.614], [-11.138, -3.276, 7.744], [-6.973, 3.426, 7.744], [-18.405, -3.276, 7.744], [-11.925, -0.916, 8.302], [-4.659, -0.916, 8.302], [-19.192, -0.916, 8.302], [-8.993, -1.581, 8.471], [-4.828, 5.121, 8.471], [-16.26, -1.581, 8.471], [-14.103, 0.906, 8.705], [-6.836, 0.906, 8.705], [-18.268, -5.796, 8.705], [-10.193, 1.838, 8.887], [-2.926, 1.838, 8.887], [-14.358, -4.863, 8.887], [-12.096, 0.87, 9.251], [-4.829, 0.87, 9.251], [-19.362, 0.87, 9.251], [-8.703, 0.379, 9.336], [-1.436, 0.379, 9.336], [-15.97, 0.379, 9.336], [-10.852, -2.291, 9.484], [-6.686, 4.411, 9.484], [-18.118, -2.291, 9.484], [-10.539, 3.913, 9.626], [-3.262, 3.914, 9.632], [-14.701, -2.787, 9.627], [-12.406, 2.947, 9.95], [-5.142, 2.955, 9.954], [-16.579, -3.75, 9.955], [-12.702, -2.84, 10.141], [-8.536, 3.866, 10.149], [-19.967, -2.823, 10.164], [-10.554, -0.353, 10.354], [-3.294, -0.344, 10.353], [-17.819, -0.352, 10.349], [-7.605, -0.984, 10.508], [-3.448, 5.714, 10.517], [-14.884, -0.992, 10.522], [-8.418, 1.361, 11.095], [-1.133, 1.374, 11.09], [-15.68, 1.356, 11.092], [-12.699, 0.721, 11.227], [-5.443, 0.732, 11.215], [-16.851, -5.98, 11.219], [-10.523, 3.242, 11.693], [-3.256, 3.22, 11.703], [-14.683, -3.477, 11.694], [-10.732, -2.622, 11.741], [-6.581, 4.098, 11.759], [-18.004, -2.604, 11.772], [-12.638, -3.519, 12.099], [-8.491, 3.192, 12.111], [-19.913, -3.518, 12.138], [-12.405, 2.521, 12.153], [-5.157, 2.537, 12.136], [-16.583, -4.166, 12.132], [-7.328, -0.066, 12.307], [-0.071, -0.063, 12.319], [-14.59, -0.064, 12.321], [-11.06, -0.529, 12.382], [-3.815, -0.491, 12.38], [-18.345, -0.499, 12.367], [-12.941, -1.441, 12.67], [-5.683, -1.421, 12.69], [-20.208, -1.419, 12.692], [-9.09, -0.684, 12.936], [-1.864, -0.614, 12.919], [-16.387, -0.621, 12.952], [-14.266, 1.886, 13.03], [-7.028, 1.888, 13.052], [-18.415, -4.828, 13.038], [-11.302, 1.218, 13.279], [-4.155, 1.234, 13.318], [-15.529, -5.462, 13.298], [-22.358, -1.813, 15.382], [-23.482, 2.899, 15.289], [-21.495, 0.865, 15.486], [-25.359, -2.429, 15.395], [-26.426, 2.27, 15.47], [-24.383, 0.199, 15.518], [-28.28, -3.145, 15.333], [-26.283, -5.125, 15.466], [-27.407, -0.483, 15.498], [-31.321, -3.72, 15.424], [-29.314, -5.761, 15.5], [-30.314, -1.121, 15.381], [-34.256, -4.423, 15.408], [-32.292, -6.496, 15.494], [-33.315, -1.755, 15.371], [-37.207, -5.132, 15.516], [-35.151, -7.177, 15.437], [-36.238, -2.475, 15.376], [-38.14, -7.866, 15.445], [-39.22, -3.118, 15.411], [-22.781, -0.145, 17.832], [-20.788, -2.15, 17.814], [-21.877, 2.569, 17.796], [-25.759, -0.794, 17.823], [-23.742, -2.821, 17.788], [-24.789, 1.886, 17.803], [-28.773, -1.462, 17.802], [-26.723, -3.455, 17.803], [-27.784, 1.215, 17.811], [-31.703, -2.111, 17.8], [-29.68, -4.119, 17.804], [-30.763, 0.566, 17.767], [-34.642, -2.796, 17.812], [-32.621, -4.804, 17.808], [-33.71, -0.115, 17.809], [-37.607, -3.487, 17.796], [-35.559, -5.486, 17.789], [-33.576, -7.515, 17.826], [-38.549, -6.164, 17.806], [-36.521, -8.16, 17.801], [-23.202, 1.545, 20.148], [-21.181, -0.465, 20.148], [-19.161, -2.476, 20.148], [-26.162, 0.875, 20.148], [-24.141, -1.135, 20.148], [-22.121, -3.146, 20.148], [-29.121, 0.205, 20.148], [-27.101, -1.806, 20.148], [-25.081, -3.816, 20.148], [-32.081, -0.465, 20.148], [-30.061, -2.476, 20.148], [-28.04, -4.486, 20.148], [-35.041, -1.135, 20.148], [-33.021, -3.146, 20.148], [-31.0, -5.156, 20.148], [-38.001, -1.806, 20.148], [-35.981, -3.816, 20.148], [-33.96, -5.827, 20.148], [-38.94, -4.486, 20.148], [-36.92, -6.497, 20.148], [-22.481, -1.582, 22.516], [-23.562, 3.109, 22.516], [-21.542, 1.099, 22.516], [-25.441, -2.252, 22.516], [-26.522, 2.439, 22.516], [-24.501, 0.428, 22.516], [-28.401, -2.922, 22.516], [-26.38, -4.933, 22.516], [-27.461, -0.242, 22.516], [-31.361, -3.593, 22.516], [-29.34, -5.603, 22.516], [-30.421, -0.912, 22.516], [-34.32, -4.263, 22.516], [-32.3, -6.273, 22.516], [-33.381, -1.582, 22.516], [-37.28, -4.933, 22.516], [-35.26, -6.944, 22.516], [-36.341, -2.252, 22.516], [-38.22, -7.614, 22.516], [-39.301, -2.922, 22.516]]}, "run_times": ["search of a film's placings with PET-MAD (188 atoms): 100 s on 16 vCPUs (AMD EPYC).", "r²SCAN+rVV10 relaxation of a slab, 5 runs (80 to 188 atoms): 164 to 2,000 s each on 16 vCPUs (AMD EPYC, Intel Xeon).", "r²SCAN+rVV10 levels of a slab (188 atoms): 417 s on 16 vCPUs (AMD EPYC)."]}